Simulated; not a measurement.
{"formula": "Cd3ZnO4", "space_group": "P-43m", "property": "Seebeck coefficient against doping and temperature", "of": {"carriers": "holes"}, "method": {"name": "Boltzmann equation at a constant relaxation time, on HSE06's bands with spin–orbit coupling, as our own script fitted them to its levels and r²SCAN's", "program": "The DFT code and BoltzTraP2 26.3.1", "known_error": "In our tests on 16 doped crystals with gaps under 1 eV in r²SCAN, it missed 66 measured coefficients by 20 μV/K in the median, and nine in ten by under 70."}, "notes": ["BoltzTraP2 interpolated the bands from 81 k-points that symmetry leaves distinct, and misses further points near the edges by about 1 meV.", "Each mass is that of one parabolic band with as many holes and the same conductivity or Seebeck coefficient.", "While one sign of carrier conducts, the coefficient depends on how the relaxation time changes with energy, and not on its length. The second set of values has scattering in proportion to the density of states, which in doped crystals missed measurements by more, nearly always falling short, and sometimes had the wrong sign.", "Doping only moves the Fermi level in the static crystal's bands, which is crude at 10²¹ per cm³. Phonon drag and polarons are left out, and whether the crystal can be so doped or so heated isn't calculated.", "The remaining notes are on the crystal's structure and ground state.", "The gap of an oxide of Zn, Cd, In or tetravalent Sn in r²SCAN is often half the real one."], "caution": "Some of these results are doubtful; see the notes after them.", "values": {"net_doping_per_cm3": [1e+18, 1e+19, 1e+20, 1e+21], "seebeck_coefficient_microvolt_per_K": {"300 K": [686, 488, 293, 116], "600 K": [773, 575, 378, 188], "900 K": [792, 624, 426, 232]}, "seebeck_coefficient_with_scattering_by_density_of_states_microvolt_per_K": {"300 K": [606, 410, 230, 86], "600 K": [719, 521, 326, 146], "900 K": [-294, 544, 376, 186]}, "conductivity_over_relaxation_time_1e18_per_ohm_m_s": {"300 K": [0.015, 0.15, 1.5, 15], "600 K": [0.015, 0.15, 1.5, 15], "900 K": [0.015, 0.15, 1.5, 15]}, "undoped_seebeck_coefficient_microvolt_per_K": {"900 K": -506}, "undoped_seebeck_coefficient_with_scattering_by_density_of_states_microvolt_per_K": {"900 K": -625}, "undoped_conductivity_over_relaxation_time_1e18_per_ohm_m_s": {"900 K": 0.0065}, "undoped_carriers_of_each_sign_per_cm3": {"900 K": 4.4e+16}, "fermi_level_below_the_valence_band_top_eV": {"300 K": [-0.13, -0.07, 0.0, 0.09], "600 K": [-0.32, -0.2, -0.08, 0.06], "900 K": [-0.54, -0.36, -0.18, 0.02]}, "conductivity_mass_in_electron_masses": {"300 K": [1.9, 1.9, 1.9, 1.8], "600 K": [1.9, 1.9, 1.9, 1.8], "900 K": [1.9, 1.9, 1.9, 1.9]}, "seebeck_mass_in_electron_masses": {"300 K": [4.4, 4.4, 4.5, 4.3], "600 K": [4.4, 4.4, 4.4, 4.3], "900 K": [4.3, 4.3, 4.3, 4.2]}, "highest_power_factor_over_relaxation_time_1e10_W_per_m_K2_s": {"300 K": 21, "600 K": 54, "900 K": 81}, "doping_at_that_power_factor_per_cm3": {"300 K": 8e+20, "600 K": 1e+21, "900 K": 1e+21}, "seebeck_coefficient_at_that_power_factor_microvolt_per_K": {"300 K": 134, "600 K": 188, "900 K": 232}, "gap_of_these_bands_eV": 1.21}, "structure": {"cell": {"a": 4.935}, "sites": [["Cd", "3c", 0, 0.5, 0.5], ["Zn", "1a", 0, 0, 0], ["O", "4e", 0.2317, 0.2317, 0.2317]], "relaxed_in": "r²SCAN", "starting_structure": "a calculated one from the Alexandria database"}, "ground_state": {"method": "r²SCAN", "program": "dft", "energy_above_hull_meV_per_atom": 85, "magnetic_order": "none"}, "notes_on_the_results": {"notes": ["The bands are r²SCAN's, corrected by a fit to HSE06's own levels at 46 k-points. Near the edges the fit misses a point that is left out of it by about 2 meV, on average.", "The bands have a gap of 1.21 eV, against a gap of 0.17 eV in r²SCAN with spin–orbit coupling.", "Within 0.3 eV of their top, the valence bands have maxima at Γ (one valley) and at Γ (one valley, shared by 2 bands, 0.02 eV lower).", "The undoped crystal's own electrons and holes change the coefficient by 10 μV/K or more up to 10¹⁸ per cm³ at 900 K, and the second set's often at heavier doping and lower temperature too. Those values hang on the gap, and on giving electrons and holes the same relaxation time.", "The undoped values hang on the gap, and the coefficient above all on the assumption that electrons and holes have the same relaxation time. At 900 K they hold only for a perfect crystal, since a real one's defects can outnumber so few carriers. At 300 and 600 K the gap is too wide for the sums to give them.", "The highest power factor is sought among the dopings of 10¹⁷ to 10²¹ per cm³ that give the coefficient the carriers' own sign, and leave the Fermi level within 0.5 eV of the gap. At 600 and 900 K it is still rising at one of those limits.", "The remaining notes are on the crystal's structure and ground state.", "Another structure of this formula, one from Alexandria in space group Pmn2_1, lies 22 meV per atom below the crystal."]}, "run_times": {"this_property": ["r²SCAN+SOC single point with band energies, 2 runs (8 atoms, 256 k-points): 9 s (bands at 58 k-points) and 11 s (bands at 28 k-points) on 16 vCPUs (AMD EPYC).", "r²SCAN+SOC single point with band energies, 4 runs (8 atoms, 256 k-points): from 18 s (bands at 8 k-points) to 21 s (bands at 7 k-points) on 4 vCPUs (AMD EPYC), summing to 78 s.", "Gaussian-process model of a hybrid's correction to the bands, 3 runs: 1 to 2 s each on 4 vCPUs (AMD EPYC), summing to 5 s.", "HSE06+SOC single point with band energies, 2 runs (8 atoms, 32 k-points, light settings): 55 s (bands at 22 k-points) and 58 s (bands at 18 k-points) on 16 vCPUs (AMD EPYC).", "BoltzTraP2, band interpolation and Boltzmann transport (8 atoms, 18 bands, 81 irreducible k-points): 8 s on 4 vCPUs (AMD EPYC).", "BoltzTraP2, band interpolation and search for valleys (8 atoms, 18 bands, 81 irreducible k-points): 3 s on 4 vCPUs (AMD EPYC).", "Together these used 42 vCPU-minutes."]}}